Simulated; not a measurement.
{"formula": "K3CuS2", "space_group": "R-3c", "property": "spin–orbit splittings at the band edges", "method": {"name": "r²SCAN with spin–orbit coupling", "program": "dft", "known_error": "In our tests on 11 semiconductors with no atom heavier than tellurium, r²SCAN's split-off energies were typically 5% under the measured ones (in Carrier and Wei, arXiv:cond-mat/0403409), while its gaps are usually too narrow, and its spin splittings have had only one test against measurement (Sakano et al., arXiv:1205.3005)."}, "notes": ["The bands, and so the gap, were made self-consistent with spin–orbit coupling, with no atom moved.", "The crystal has an inversion, which with time reversal keeps every level twofold, so no band's spins are split.", "Coordinates of k are in the reciprocal axes of the conventional cell.", "The remaining notes are on the crystal's structure and ground state.", "r²SCAN+rVV10 puts Cu's and Ag's filled d levels too high, so such a compound's gap is typically 0.6 to 1.1 eV too narrow, and can close."], "caution": "The crystal's structure or ground state is in some doubt; see the notes after the results.", "values": {"r²SCAN_gap_without_the_coupling_eV": 2.59, "r²SCAN_gap_with_the_coupling_eV": 2.56, "valence_top_at": "near k = (0, 0, 1.12)", "conduction_bottom_at": "Γ", "valence_spin_splitting_meV": 0, "valence_spin_splitting_coefficient_α_eV_Å": 0, "conduction_spin_splitting_meV": 0, "conduction_spin_splitting_coefficient_α_eV_Å": 0}, "structure": {"cell": {"a": 8.541, "c": 16.973}, "sites": [["K", "18e", 0.2798, 0, 0.25], ["Cu", "6b", 0, 0, 0], ["S", "12c", 0, 0, 0.1248]], "relaxed_in": "r²SCAN+rVV10", "starting_structure": "a calculated one, made by putting other elements into a structure from the Materials Project or the Crystallography Open Database and relaxing it with the learned potential PET-OMat"}, "ground_state": {"method": "r²SCAN+rVV10", "program": "dft", "energy_above_hull_meV_per_atom": 0, "magnetic_order": "none"}, "notes_on_the_results": {"notes": ["Without the coupling, neither edge is a threefold level that lies clear of the other bands, so no split-off energy is given.", "The remaining notes are on the crystal's structure and ground state.", "Learned potentials relaxed some other structures of this formula and put them higher, and DFT didn't calculate them, so one may still be lower."]}, "run_times": {"this_property": ["r²SCAN single point, 2 runs (12 atoms): 7 s (3×3×3 k-mesh) and 14 s (5×5×5 k-mesh) on 4 vCPUs (Intel Xeon).", "r²SCAN single point with band energies, 2 runs (12 atoms, 3×3×3 k-mesh): 12 s (bands at 19 k-points) and 22 s (bands at 42 k-points) on 4 vCPUs (Intel Xeon).", "r²SCAN+SOC single point with band energies (12 atoms, 3×3×3 k-mesh, with a search for the band edges over many further k-points): 10 s on 16 vCPUs (Intel Xeon).", "Together these used 6.3 vCPU-minutes."]}}